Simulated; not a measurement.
{"formula": "Rb2Pb(SeO3)2", "space_group": "R-3m", "property": "Bader charges", "method": {"name": "r²SCAN, with Bader's analysis of the density", "program": "our DFT code", "known_error": "In our tests on over 100 crystals, our DFT code's and VASP's mean charges of an element differed by 0.01 e in the median, and by about 0.3 e at most, in perchlorates, where our DFT code's match a calculation with all the electrons."}, "notes": ["A Bader charge is not an oxidation state: in a salt it's usually smaller, and in an alloy it also counts how the atoms share the space.", "Our own script averages the atoms' charges, and gives any maximum of the density on a bond between two like atoms of a non-metal or metalloid to those atoms.", "The values leave out spin–orbit coupling.", "The remaining notes are on the crystal's structure and ground state.", "The gap in r²SCAN is typically 20 to 30% too narrow, by our tests.", "With spin–orbit coupling a gap in r²SCAN is usually too narrow, so it needn't be nearer the real one than the gap without."], "structure": {"cell": {"a": 5.963, "c": 20.373}, "sites": [["Rb", "6c", 0, 0, 0.198], ["Pb", "3a", 0, 0, 0], ["Se", "6c", 0, 0, 0.3828], ["O", "18h", 0.1496, 0.8504, 0.5826]], "relaxed_in": "r²SCAN", "starting_structure": "a calculated one, made by putting other elements into a structure from the Materials Project or the Crystallography Open Database and relaxing it with the learned potential PET-OMat"}, "values": {"mean_charges_e": {"Rb": 0.88, "Pb": 1.43, "Se": 1.94, "O": -1.18}, "mean_basin_volumes_Å3": {"Rb": 25.4, "Pb": 22.0, "Se": 17.3, "O": 17.0}}, "ground_state": {"method": "r²SCAN", "program": "our DFT code", "energy_above_hull_meV_per_atom": 0, "magnetic_order": "none"}, "run_times": {"this_property": ["Our DFT code, r²SCAN single point with Bader charges (11 atoms, 196 k-points): 15 s on 4 vCPUs (AMD EPYC)."]}}